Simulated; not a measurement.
{"formula": "Ni3Pt2", "space_group": "Pm", "property": "band gap", "method": {"name": "HSE06, without phonons or spin–orbit coupling", "program": "dft", "known_error": "In our tests HSE06 closed several narrow gaps, of up to 0.3 eV, and an optical one of 0.75 eV. A zero can also be false where the real crystal has a lower symmetry."}, "notes": ["The remaining notes are on the crystal's structure and ground state.", "r²SCAN can give a metal moments that are too large, or that the real one lacks, and can choose the wrong order."], "values": {"band_gap_eV": 0.0}, "structure": {"cell": {"a": 6.352, "b": 2.677, "c": 7.752, "beta": 104.13}, "sites": [["Ni", "1a", 0, 0, 0], ["Ni", "1a", 0.1817, 0, 0.6006], ["Ni", "1a", 0.3744, 0, 0.1835], ["Ni", "1a", 0.5627, 0, 0.7862], ["Ni", "1b", 0.0916, 0.5, 0.2758], ["Ni", "1b", 0.2815, 0.5, 0.8949], ["Pt", "1a", 0.7987, 0, 0.3882], ["Pt", "1b", 0.4622, 0.5, 0.4903], ["Pt", "1b", 0.6766, 0.5, 0.0732], ["Pt", "1b", 0.8905, 0.5, 0.7105]], "relaxed_in": "r²SCAN", "starting_structure": "a calculated one from the Alexandria database"}, "ground_state": {"method": "r²SCAN", "program": "dft", "energy_above_hull_meV_per_atom": 35, "band_gap_eV": 0.0, "band_gap_with_spin_orbit_eV": 0.0, "magnetic_order": "ferromagnetic"}, "notes_on_the_results": {"notes": ["Neither spin has a gap at the Fermi level in HSE06."]}, "run_times": {"this_property": ["HSE06 single point with band energies (10 atoms, 120 k-points, bands at 13 k-points, spin-polarised): 3.0 min on 16 vCPUs (Intel Xeon).", "HSE06 single point (10 atoms, 120 k-points, spin-polarised): 1.8 min on 16 vCPUs (AMD EPYC).", "Together these used 76 vCPU-minutes."]}}